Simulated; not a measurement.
{"formula": "NbNiSe2", "space_group": "P2_1/c", "property": "one free layer's structure and bands, and the energy to peel it off the crystal", "method": {"name": "r²SCAN+rVV10", "program": "dft", "known_error": "In our tests its exfoliation energies lay within the wide scatter of measurements for three crystals and 35% under the one measurement for a fourth, and of gapless layers only graphene has been compared, whose work function it put 0.3 eV too low."}, "notes": ["The layer's values leave out spin–orbit coupling.", "The shortest contact between the crystal's layers is Se–Se.", "The layer was relaxed with about 14 Å of vacuum between its images, keeping its symmetry, and wasn't tested for distortions or unstable vibrations. Its cell is converged to about 0.3% by its stress, with any steps made between relaxations in fixed cells.", "The space group and the ground state are the bulk crystal's, as are the sizes of the errors in the later notes, though their warnings about the method hold for the layer too."], "values": {"exfoliation_energy_meV_per_Å2": 24.0, "exfoliation_energy_meV_per_atom": 70, "layer_band_gap_eV": 0.0, "layer_work_function_eV": 4.87, "layer_magnetic_order": "none", "layer_thickness_between_outermost_nuclei_Å": 4.2, "layer_strain_when_freed_percent": {"least": -0.1, "greatest": 0.3}, "layer_spacing_in_the_crystal_Å": 6.64, "shortest_contact_between_layers_Å": 3.6}, "structure": {"free_layer": {"layer_group_in_its_standard_setting": "p2_1/b11", "cell": {"a": 6.08, "b": 7.693, "gamma": 90.0}, "columns": ["element", "x", "y", "height_Å"], "atoms": [["Ni", 0.1423, 0.5009, -0.862], ["Ni", 0.3577, 0.0009, -0.862], ["Ni", 0.6423, 0.9991, 0.862], ["Ni", 0.8577, 0.4991, 0.862], ["Nb", 0.5199, 0.6945, -0.171], ["Nb", 0.9801, 0.1945, -0.171], ["Nb", 0.0199, 0.8055, 0.171], ["Nb", 0.4801, 0.3055, 0.171], ["Se", 0.2439, 0.7506, -2.101], ["Se", 0.2561, 0.2506, -2.101], ["Se", 0.7482, 0.9676, -1.436], ["Se", 0.7518, 0.4676, -1.436], ["Se", 0.2482, 0.5324, 1.436], ["Se", 0.2518, 0.0324, 1.436], ["Se", 0.7439, 0.7494, 2.101], ["Se", 0.7561, 0.2494, 2.101]], "relaxed_in": "r²SCAN+rVV10"}, "bulk_crystal": {"cell": {"a": 7.62, "b": 6.06, "c": 7.704, "beta": 119.35}, "sites": [["Ni", "4e", 0.1317, 0.1414, 0.0632], ["Nb", "4e", 0.0228, 0.5187, 0.8153], ["Se", "4e", 0.216, 0.7482, 0.6342], ["Se", "4e", 0.317, 0.2448, 0.9034]], "relaxed_in": "r²SCAN+rVV10", "starting_structure": "a calculated one from the Alexandria database"}}, "ground_state": {"method": "r²SCAN+rVV10", "program": "dft", "energy_above_hull_meV_per_atom": 64, "magnetic_order": "none"}, "notes_on_the_results": {"notes": ["The layer's bands touch or nearly do, so in this method any gap is under 0.05 eV."]}, "run_times": {"this_property": ["r²SCAN+rVV10 single point, 13 runs (16 atoms): from 13 s (72 k-points, cell with vacuum) to 61 s (720 k-points) on 16 vCPUs, summing to 8.7 min.", "r²SCAN+rVV10 relaxation in a fixed cell, 4 runs (16 atoms, 72 k-points, cell with vacuum): from 21 s to 54 s (both of those: 5 steps) on 16 vCPUs, summing to 2.2 min.", "r²SCAN+rVV10 single point with band energies (16 atoms, 72 k-points, bands at 106 k-points, cell with vacuum): 2.4 min on 16 vCPUs (Intel Xeon).", "Together these used 3.5 vCPU-hours."]}}